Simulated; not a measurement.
{"formula": "Mg2Ni2Al", "space_group": "Immm", "property": "relaxed structure and formation energy", "method": {"name": "r²SCAN", "program": "dft", "known_error": "On alloys and other crystals with few anions or none in our tests, it missed measured formation enthalpies by 0.05 eV per atom and volumes by 1.5% on average. Its competing phases and elements may have used any of our builds. Put on one zero, their energies agreed within 0.13 meV per atom in nine of ten, but about one magnetic run in fifty ended in another state."}, "notes": ["A learned potential took the relaxation's first steps, and DFT finished it. No distortion of lower symmetry was looked for, except any that an order of spins or orbitals brings, so the crystal may be unstable against one.", "The hull is built from a list of measured and predicted phases of these elements, in the same method. Most of those were relaxed by a learned potential and then loosely by DFT, which in a few left the potential's cell as it was.", "In our tests the cohesive energies of 22 transition metals missed by 0.4 eV per atom on average, and a compound carries its elements' errors in proportion.", "The states at the Fermi level are averaged over about 0.1 eV.", "The formation energy is relative to hcp Mg, ferromagnetic fcc Ni and fcc Al.", "Our list of phases has no other structure of this formula, so none was compared."], "values": {"formation_energy_eV_per_atom": -0.273, "energy_above_hull_meV_per_atom": 90, "cohesive_energy_eV_per_atom": 3.54, "band_gap_eV": 0.0, "states_at_fermi_level_per_eV_per_atom": 0.44, "unenhanced_sommerfeld_coefficient_mJ_per_K2_per_mol_of_atoms": 1.03, "density_g_per_cm3": 4.24, "volume_Å3_per_atom": 15.11, "magnetic_order": "none", "dimensions_of_bonding": 3, "is_polar": false, "nearest_neighbours_Å": {"Ni–Al": 2.35, "Mg–Ni": 2.69}, "neighbours": {"Mg": "6 Ni (2 at 2.69 and 4 at 2.73 Å), 4 Al (2 at 2.98 and 2 at 3.02 Å) and 5 Mg (1 at 3.06 and 4 at 3.29 Å)", "Ni": "2 Al at 2.35 Å, 2 Ni at 2.39 and 2.72 Å and 6 Mg (2 at 2.69 and 4 at 2.73 Å)", "Al": "4 Ni at 2.35 Å and 8 Mg (4 at 2.98 and 4 at 3.02 Å) [distorted icosahedron]"}, "shortest_distances_of_other_pairs_Å": {"Al–Al": 3.84}, "lowest_mixture_of_other_formulas": [{"formula": "Mg3Ni2Al", "space_group": "Fd-3m", "share_of_atoms": 0.6, "formation_energy_eV_per_atom": -0.319, "structure_is_by_analogy": true}, {"formula": "Mg2Ni3Al", "space_group": "P6_3/mmc", "share_of_atoms": 0.3, "formation_energy_eV_per_atom": -0.345, "structure_is_from": "OQMD"}, {"formula": "NiAl", "space_group": "Pm-3m", "share_of_atoms": 0.1, "formation_energy_eV_per_atom": -0.676, "structure_is_from": "the Materials Project"}], "energy_above_that_mixture_meV_per_atom": 90}, "structure": {"cell": {"a": 3.836, "b": 5.108, "c": 7.711}, "sites": [["Mg", "4i", 0, 0, 0.3017], ["Ni", "4g", 0, 0.2662, 0], ["Al", "2b", 0, 0.5, 0.5]], "relaxed_in": "r²SCAN", "before_relaxation": {"source": "a guess, made by putting other elements into a known structure and scaling its cell", "space_group": "Immm", "cell": {"a": 3.95, "b": 5.424, "c": 7.476}, "sites": [["Mg", "4i", 0, 0, 0.3065], ["Ni", "4g", 0, 0.2591, 0], ["Al", "2b", 0, 0.5, 0.5]]}}, "notes_on_the_results": {"notes": ["No lower state came from starting with parallel spins."]}, "run_times": {"relaxation_and_ground_state": ["The learned potential PET-OMat, first guess at the structure, which DFT may not use (5 atoms): 10 s on 4 vCPUs (AMD EPYC).", "r²SCAN single point, 5 runs (5 atoms): from 6 s (144 k-points, spin-polarised) to 10 s (576 k-points, spin-polarised, light settings) on 4 vCPUs (AMD EPYC), summing to 41 s.", "r²SCAN relaxation (5 atoms, 576 k-points, 6 steps): 10 s on 4 vCPUs (AMD EPYC).", "r²SCAN relaxation (5 atoms, 1,200 k-points, 4 steps): 9 s on 16 vCPUs (AMD EPYC).", "r²SCAN single point with band energies (5 atoms, 576 k-points, bands at 514 k-points): 15 s on 4 vCPUs (AMD EPYC).", "Together these used 7.5 vCPU-minutes."]}}